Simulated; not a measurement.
{"material": "amorphous Al₀.₈Sc₀.₂O₁.₀₉N₀.₂₇ on GaN", "family": "amorphous insulators on GaN and silicon carbide", "design": {"channel": "GaN", "host": "Al", "guest": "Sc", "share": 0.2, "nitrogen": 0.2}, "what": "one cell of amorphous Al₀.₈Sc₀.₂O₁.₀₉N₀.₂₇", "formula": "Al44Sc11N15O60", "method": "Quenched from the melt with the learned potential PET-MAD, which also gave the vibrations, and relaxed with its cell in r²SCAN (our DFT code). The gap with vibrations is from one snapshot, so its difference from the gap at rest is noisy. A gap is at Γ. It passes over one filled level for every 20 anions, and up to as many empty ones that are spread over fewer than ten atoms. The optical permittivity is from r²SCAN in VASP.", "check_against_measurements": {"summary": "Barriers for holes were compared with 18 photoemission values from three groups, mostly of simple oxides on GaN. A change of insulator within one group's values was 0.63 eV off, against 1.03 eV for predicting no change, but among the metal oxides alone it was hardly better than predicting no change. Barriers for electrons failed the same check (1.6 eV off, no better than no change), and oxynitrides, the interface's own dipole and the other properties are unchecked.", "properties": {"barrier for holes": {"bar": "missed, with an error in a change of 0.63 eV, where 0.5 was allowed and predicting no change gives 1.03", "least_change_taken_as_resolved": "0.65 eV"}}, "failed": {"barrier for electrons": "an error in a change of 1.63 eV, against a bar of 0.50 and 1.60 for predicting no change"}}, "known_limit": "Against 12 measured cases on GaN and SiC, ten of this method's conduction edges were within about 0.8 eV, as often high as low. MgO's was about 3 eV too low, and that of an oxide of Al and Ti 1.5 eV too high. So a change in the barrier for electrons between insulators was no better than predicting none.", "caveats": ["By our own rule, a cell is partly crystallised if its cations' strongest Bragg peak is over half a perfect crystal's. Glassy ones have 0.15 to 0.4 of it, and some lie between.", "The hybrid's gaps of these glasses can miss those of real films by about 2 eV either way. Silica's is 9.9 eV against a measured 8.9 (Afanas'ev and Stesmans, 2000), and MgO's barriers on GaN are 2.3 eV for holes and 0.1 for electrons, against a measured 1.2 and 2.8 (Supardan and colleagues, 2019)."], "quench_ps": 13.8, "partly_crystallised": false, "gap_ev": {"r2scan": 3.845, "hse06": 4.743, "dielectric_dependent_pbe0": 5.945, "dielectric_dependent_pbe0_with_vibrations": 5.713}, "cations": {"Al": {"anions_around": 4.205, "median_bond_angstrom": 1.825}, "Sc": {"anions_around": 5.818, "median_bond_angstrom": 2.145}}, "largest_force_left_ev_angstrom": 0.019, "structure_from_learned_potential": {"lattice_angstrom": [[11.575, 0.0, 0.0], [0.0, 11.575, 0.0], [0.0, 0.0, 11.575]], "sites_fractional": [["Sc", 0.696, 0.4662, 0.471], ["O", 0.7497, 0.4832, 0.2936], ["O", 0.0885, 0.6017, 0.7182], ["Al", 0.1429, 0.9108, 0.5425], ["Al", 0.698, 0.5837, 0.1969], ["Al", 0.8241, 0.5069, 0.9753], ["O", 0.894, 0.7057, 0.6531], ["O", 0.9127, 0.0032, 0.2891], ["Sc", 0.9355, 0.5122, 0.685], ["O", 0.6071, 0.3434, 0.375], ["O", 0.3899, 0.1204, 0.5016], ["Al", 0.3967, 0.766, 0.9873], ["N", 0.4733, 0.6743, 0.8843], ["N", 0.296, 0.8738, 0.4933], ["Sc", 0.0572, 0.8376, 0.0076], ["O", 0.9411, 0.1268, 0.477], ["O", 0.0104, 0.5374, 0.3049], ["N", 0.6606, 0.7548, 0.9929], ["Al", 0.6416, 0.9927, 0.4907], ["O", 0.7666, 0.526, 0.6393], ["N", 0.0388, 0.658, 0.052], ["N", 0.6286, 0.704, 0.2659], ["Al", 0.7133, 0.3377, 0.269], ["N", 0.2634, 0.0264, 0.7162], ["Sc", 0.6763, 0.4134, 0.7418], ["Sc", 0.4736, 0.3889, 0.1348], ["O", 0.6185, 0.0981, 0.6062], ["Al", 0.1875, 0.6143, 0.0633], ["O", 0.5554, 0.8737, 0.4804], ["O", 0.3366, 0.0139, 0.2773], ["Al", 0.4921, 0.6367, 0.7314], ["O", 0.2706, 0.4674, 0.6604], ["Al", 0.74, 0.8941, 0.9928], ["Al", 0.0709, 0.8314, 0.288], ["Sc", 0.6544, 0.1, 0.2008], ["Al", 0.1633, 0.382, 0.9092], ["N", 0.4065, 0.9254, 0.9711], ["Al", 0.9517, 0.2776, 0.0397], ["Al", 0.9904, 0.4063, 0.401], ["O", 0.0406, 0.7688, 0.8507], ["Al", 0.856, 0.9052, 0.1834], ["Al", 0.0299, 0.77, 0.7], ["Al", 0.5424, 0.0393, 0.9842], ["O", 0.432, 0.7024, 0.3717], ["Al", 0.6073, 0.8007, 0.1422], ["O", 0.48, 0.3306, 0.9698], ["O", 0.2515, 0.7501, 0.0283], ["O", 0.1221, 0.9058, 0.1652], ["Al", 0.1763, 0.1631, 0.9849], ["O", 0.2651, 0.1044, 0.0887], ["O", 0.7831, 0.9444, 0.4982], ["N", 0.8935, 0.9213, 0.0234], ["O", 0.6294, 0.7223, 0.7232], ["Al", 0.3402, 0.836, 0.6427], ["N", 0.4224, 0.2555, 0.7002], ["Al", 0.7435, 0.6793, 0.6275], ["Al", 0.1665, 0.5693, 0.3302], ["Al", 0.3179, 0.0131, 0.4252], ["Sc", 0.6718, 0.2939, 0.9796], ["Al", 0.3691, 0.1406, 0.1941], ["Al", 0.9526, 0.6299, 0.1789], ["Al", 0.953, 0.0625, 0.9856], ["O", 0.4938, 0.0871, 0.128], ["O", 0.4208, 0.3707, 0.4895], ["Sc", 0.5402, 0.2238, 0.4801], ["Al", 0.5623, 0.1646, 0.7284], ["O", 0.4324, 0.5015, 0.2703], ["O", 0.1904, 0.2478, 0.5724], ["O", 0.9554, 0.1468, 0.1183], ["N", 0.1049, 0.3084, 0.0367], ["O", 0.6514, 0.2534, 0.8089], ["Al", 0.3739, 0.9837, 0.8257], ["O", 0.6621, 0.3207, 0.5807], ["O", 0.1854, 0.7273, 0.3], ["O", 0.8216, 0.5917, 0.1081], ["Sc", 0.817, 0.2405, 0.5629], ["Al", 0.2942, 0.7392, 0.4158], ["Al", 0.6001, 0.6079, 0.9628], ["Sc", 0.2906, 0.9292, 0.1245], ["O", 0.8625, 0.3325, 0.7046], ["O", 0.4492, 0.7627, 0.1371], ["O", 0.2114, 0.4271, 0.3697], ["O", 0.7931, 0.2113, 0.2658], ["Al", 0.1489, 0.3793, 0.6344], ["O", 0.1833, 0.7774, 0.6499], ["O", 0.6228, 0.3118, 0.1507], ["Al", 0.4088, 0.4019, 0.6348], ["O", 0.0386, 0.437, 0.548], ["Al", 0.0536, 0.618, 0.8861], ["O", 0.8369, 0.3703, 0.0457], ["O", 0.6401, 0.9493, 0.886], ["Al", 0.3088, 0.156, 0.6274], ["O", 0.0377, 0.9246, 0.6602], ["O", 0.5172, 0.4918, 0.6932], ["O", 0.933, 0.7754, 0.2369], ["Al", 0.5797, 0.7448, 0.4138], ["O", 0.2123, 0.5245, 0.1798], ["Al", 0.225, 0.6209, 0.6325], ["O", 0.035, 0.874, 0.4332], ["N", 0.0964, 0.0381, 0.9201], ["Al", 0.4085, 0.2564, 0.8617], ["O", 0.4511, 0.8792, 0.7425], ["N", 0.0469, 0.2659, 0.3314], ["Al", 0.0895, 0.1804, 0.4682], ["O", 0.4731, 0.1091, 0.8554], ["O", 0.6088, 0.096, 0.3772], ["N", 0.6988, 0.9287, 0.1562], ["O", 0.1848, 0.5312, 0.9281], ["O", 0.3735, 0.6814, 0.6472], ["N", 0.3498, 0.2891, 0.2346], ["O", 0.6723, 0.1263, 0.0179], ["O", 0.1688, 0.0516, 0.4656], ["O", 0.2607, 0.2601, 0.8893], ["Al", 0.9346, 0.1592, 0.2723], ["Al", 0.4782, 0.6413, 0.236], ["O", 0.0218, 0.1455, 0.6987], ["Al", 0.5747, 0.8129, 0.843], ["Al", 0.3611, 0.3974, 0.3559], ["O", 0.0817, 0.3623, 0.7767], ["Al", 0.9666, 0.2531, 0.7802], ["O", 0.9296, 0.5302, 0.8674], ["O", 0.8483, 0.3698, 0.4532], ["O", 0.217, 0.6213, 0.4776], ["Al", 0.9145, 0.9763, 0.4445], ["O", 0.5675, 0.553, 0.1086], ["O", 0.6659, 0.6496, 0.4968], ["Sc", 0.1758, 0.3431, 0.2122], ["N", 0.6856, 0.4872, 0.9047], ["Al", 0.1036, 0.0314, 0.7575], ["O", 0.9127, 0.1981, 0.911]]}, "structure_after_r2scan": {"lattice_angstrom": [[11.62, 0.047, -0.087], [0.047, 11.561, -0.041], [-0.087, -0.041, 11.532]], "sites_fractional": [["Sc", 0.6949, 0.4665, 0.471], ["O", 0.7498, 0.4835, 0.2944], ["O", 0.0884, 0.6028, 0.7155], ["Al", 0.1455, 0.9116, 0.5442], ["Al", 0.6994, 0.5844, 0.1972], ["Al", 0.8254, 0.5074, 0.9748], ["O", 0.8933, 0.7058, 0.6515], ["O", 0.9128, 0.0022, 0.2896], ["Sc", 0.9346, 0.5135, 0.6826], ["O", 0.6065, 0.3447, 0.373], ["O", 0.3892, 0.1217, 0.502], ["Al", 0.3944, 0.7653, 0.9858], ["N", 0.4719, 0.6732, 0.8836], ["N", 0.2965, 0.8726, 0.4931], ["Sc", 0.0546, 0.8382, 0.0075], ["O", 0.9445, 0.1284, 0.4731], ["O", 0.0096, 0.5376, 0.3047], ["N", 0.6583, 0.7547, 0.9926], ["Al", 0.6435, 0.9949, 0.4914], ["O", 0.7659, 0.5268, 0.6397], ["N", 0.0378, 0.6586, 0.051], ["N", 0.629, 0.705, 0.266], ["Al", 0.7152, 0.3377, 0.271], ["N", 0.2607, 0.0302, 0.7167], ["Sc", 0.6786, 0.4123, 0.7415], ["Sc", 0.4756, 0.3875, 0.1363], ["O", 0.6154, 0.0978, 0.6075], ["Al", 0.1865, 0.614, 0.0641], ["O", 0.5582, 0.8763, 0.4788], ["O", 0.3406, 0.0113, 0.2776], ["Al", 0.4934, 0.6346, 0.731], ["O", 0.27, 0.4671, 0.6608], ["Al", 0.7378, 0.894, 0.9932], ["Al", 0.0719, 0.8318, 0.2883], ["Sc", 0.6563, 0.1016, 0.2004], ["Al", 0.1629, 0.381, 0.9109], ["N", 0.4042, 0.9251, 0.9706], ["Al", 0.9526, 0.2774, 0.0417], ["Al", 0.9883, 0.4063, 0.3999], ["O", 0.0398, 0.7683, 0.8498], ["Al", 0.8553, 0.905, 0.1837], ["Al", 0.0308, 0.7692, 0.6982], ["Al", 0.5421, 0.0398, 0.9838], ["O", 0.4331, 0.7031, 0.3711], ["Al", 0.6067, 0.8013, 0.142], ["O", 0.4794, 0.3322, 0.9701], ["O", 0.2508, 0.7488, 0.0283], ["O", 0.1227, 0.9053, 0.1662], ["Al", 0.1752, 0.1612, 0.9857], ["O", 0.2635, 0.1038, 0.092], ["O", 0.786, 0.9509, 0.5011], ["N", 0.8916, 0.9217, 0.0235], ["O", 0.6284, 0.7209, 0.7248], ["Al", 0.3418, 0.831, 0.6413], ["N", 0.4214, 0.2564, 0.7012], ["Al", 0.7422, 0.6798, 0.6288], ["Al", 0.1657, 0.568, 0.3296], ["Al", 0.3192, 0.0119, 0.426], ["Sc", 0.6732, 0.2947, 0.9801], ["Al", 0.3709, 0.139, 0.1956], ["Al", 0.9526, 0.631, 0.178], ["Al", 0.9508, 0.0626, 0.9855], ["O", 0.4946, 0.0901, 0.1265], ["O", 0.4231, 0.3728, 0.4899], ["Sc", 0.5402, 0.2252, 0.4782], ["Al", 0.5608, 0.1646, 0.7296], ["O", 0.4301, 0.5035, 0.2682], ["O", 0.1892, 0.2485, 0.5732], ["O", 0.9561, 0.1464, 0.1193], ["N", 0.1051, 0.3071, 0.0372], ["O", 0.651, 0.2536, 0.8091], ["Al", 0.372, 0.9841, 0.8248], ["O", 0.6653, 0.3191, 0.5788], ["O", 0.1854, 0.7258, 0.2978], ["O", 0.8212, 0.5929, 0.1082], ["Sc", 0.82, 0.2399, 0.5623], ["Al", 0.295, 0.7375, 0.4141], ["Al", 0.5987, 0.6064, 0.9635], ["Sc", 0.2896, 0.928, 0.1247], ["O", 0.862, 0.3346, 0.7049], ["O", 0.4495, 0.7627, 0.1355], ["O", 0.2134, 0.4266, 0.3695], ["O", 0.7939, 0.2105, 0.2664], ["Al", 0.1481, 0.3801, 0.6358], ["O", 0.1858, 0.7775, 0.6514], ["O", 0.6253, 0.3103, 0.151], ["Al", 0.4083, 0.4022, 0.6356], ["O", 0.0376, 0.4366, 0.5475], ["Al", 0.0522, 0.6178, 0.8855], ["O", 0.8389, 0.3717, 0.0468], ["O", 0.6366, 0.9486, 0.8865], ["Al", 0.3081, 0.1571, 0.6274], ["O", 0.0385, 0.9243, 0.6591], ["O", 0.5192, 0.4899, 0.6928], ["O", 0.9343, 0.7761, 0.2366], ["Al", 0.5801, 0.7462, 0.4132], ["O", 0.2089, 0.5213, 0.1788], ["Al", 0.2253, 0.6202, 0.632], ["O", 0.0372, 0.8742, 0.4337], ["N", 0.0942, 0.0361, 0.9211], ["Al", 0.4066, 0.2565, 0.8626], ["O", 0.4486, 0.8781, 0.7428], ["N", 0.0479, 0.2667, 0.3303], ["Al", 0.0916, 0.1812, 0.4665], ["O", 0.4718, 0.1093, 0.8555], ["O", 0.6112, 0.0978, 0.3773], ["N", 0.6987, 0.9284, 0.1552], ["O", 0.1835, 0.5304, 0.9283], ["O", 0.3747, 0.6777, 0.6448], ["N", 0.3531, 0.2883, 0.2372], ["O", 0.6724, 0.1261, 0.0177], ["O", 0.1708, 0.0517, 0.4646], ["O", 0.2601, 0.2582, 0.8921], ["Al", 0.9352, 0.1582, 0.2742], ["Al", 0.4797, 0.6417, 0.2348], ["O", 0.0174, 0.1459, 0.6984], ["Al", 0.5723, 0.8115, 0.8452], ["Al", 0.3625, 0.4004, 0.3558], ["O", 0.0814, 0.3622, 0.7771], ["Al", 0.966, 0.2547, 0.7811], ["O", 0.9286, 0.5309, 0.8657], ["O", 0.8481, 0.3685, 0.4522], ["O", 0.217, 0.6216, 0.4764], ["Al", 0.9167, 0.9768, 0.4457], ["O", 0.5679, 0.5519, 0.1093], ["O", 0.6641, 0.6497, 0.4976], ["Sc", 0.1766, 0.3404, 0.213], ["N", 0.686, 0.4868, 0.9053], ["Al", 0.1019, 0.0328, 0.7574], ["O", 0.9125, 0.1989, 0.9111]]}, "run_times": ["r²SCAN and HSE06 on the channel's crystal in our DFT code (4 atoms): 11 s on 16 vCPUs (Intel Xeon).", "melt, quench and vibrations of the glass with PET-MAD, 6 runs (130 atoms): 1,307 to 3,997 s each on 4 vCPUs (AMD EPYC, Intel Xeon).", "r²SCAN relaxation of the glass in our DFT code, 6 runs (130 atoms): 165 to 505 s each on 16 vCPUs (Intel Xeon).", "levels of the glass in our DFT code, once with HSE06 and twice with dielectric-dependent PBE0, 6 runs (130 atoms): 205 to 364 s each on 16 vCPUs (AMD EPYC, Intel Xeon).", "melt and quench of the insulator on the channel with PET-MAD, 10 runs (306 atoms): 1,041 to 4,025 s each on 16 vCPUs (AMD EPYC, Intel Xeon).", "r²SCAN relaxation of the stack in our DFT code, 10 runs (396 atoms): 287 to 646 s each on 16 vCPUs (AMD EPYC, Intel Xeon)."]}